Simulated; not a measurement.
{"title": "A matched pair for the selective deposition of Ru: Ru(chd)(CO)₃, with no inhibitor, on TiN(100) and on SiO₂", "precursor": "Ru(chd)(CO)₃ [tricarbonyl(1,3-cyclohexadiene)ruthenium]", "co-reactant": "H₂ [hydrogen]", "series": ["Selective deposition: Ru(chd)(CO)₃ [tricarbonyl(1,3-cyclohexadiene)ruthenium], with no inhibitor, on two surfaces. The first is each member in turn, and the second is amorphous SiO₂ with 4.1 OH per nm²", "Selective deposition: each precursor, with no inhibitor, on two surfaces. The first is bare TiN(100), and the second is amorphous SiO₂ with 4.1 OH per nm²"], "method": "Plane-wave PAW DFT, on periodic slabs. Learned potentials quenched any glass and proposed the poses and paths, and r²SCAN+rVV10 refined the lowest, so it gives the structures, bond lengths and charges. The other functionals' energies are single points on those structures, with hybrids only where the slab has a gap. A lower pose or path may exist, and only a few sorts of first reaction were searched.", "known_errors": "Such calculations failed our test of whether they predict a measured selectivity. A kinetic rule, which we fixed beforehand, turned their energies into a call of growth on one surface, on the other, or with no selectivity. It was right for 22 of 50 published cases (44%), where always saying “no selectivity” is right for 25. Of the 25 selective cases it got 6 and had 3 backwards, and it called 9 of the other 25 selective. Where all the functionals agreed it was right for 19 of 38. On 24 further cases it got 11, as does that same guess. This tests the slabs, the energies and that rule together, and says nothing of any one energy's accuracy. The simpler comparisons of rates that are given here weren't tested themselves, and neither they nor the methods' agreement should be read as a forecast of whether or where a film grows. Each surface is one small, ideal patch, which is taken to stay as it is. A rate is that of the most reactive site that was found, however scarce, so a face with few such sites can seem as reactive as one with many. Steps, grain boundaries, dirt, later reactions, the precursor's decomposition in the gas and the growth of nuclei are left out, so a ratio of first steps' rates isn't a film's selectivity. This method's transition states missed our check against measurements: r²SCAN+rVV10 put 18 of 19, mostly of small molecules on silicon and metals, lower against the gas than experiments do, and was off by 0.38 eV on average (76% of their mean size, or 3.7 decades in a rate at 250 °C), and rev-vdW-DF2 by 0.30 eV (59%). A second check judged r²SCAN+rVV10's mean errors by pass marks that we fixed beforehand. Its measurements are mostly of small molecules, and its desorptions mostly of weakly bound ones, near 200 K. The 55 free-energy barriers to desorption from metals were 22% off, mostly too high, which passes, but is no better than guessing one value for all (rev-vdW-DF2 was 30% off, mostly too low, and misses). Without Au and Ag r²SCAN+rVV10's error is 32%, which would miss. The 31 on bare oxides and graphite were 18% off, which passes (rev-vdW-DF2 was 29% off, and misses). The 20 prefactors of desorption were 1.5 decades off, mostly too high, which only just passes, but is no better than guessing one value for all. The 16 free-energy barriers to a first reaction on metals were 26% off, mostly too low, which misses (rev-vdW-DF2 was 26% off, mostly too low, and misses). The 14 free-energy barriers to a layer's decomposition on metals were 51% off, mostly too high, which misses, and is no better than guessing one value for all (rev-vdW-DF2 was 50% off, and misses). The worst was four times too high, in a perfect layer that left its fragments no free site, and 3 more layers gave no value. The 10 chances that a precursor reacts at a collision were 4.2 decades off, too high in 8, which misses, and is no better than guessing one value for all (rev-vdW-DF2 was 4.0 decades off, too high in 8, and misses). About half of those references are our estimates from the dose that saturates a face, whereas the calculation is for its best site. The 12 chances that H₂ or CH₄ reacts at a collision with a metal were 1.6 decades off, too high in 12, which passes (rev-vdW-DF2 was 1.0 decades off, too high in 10, and passes). The 43 full layers' densities were 27% off, which misses. On metals the outcome was right for 42 of 43 molecules that react on heating, and 18 of 27 that leave whole, which misses. Another 5 of its slowest cases hadn't ended. No rate was checked for a precursor of Mo, Ru or Hf, on a native oxide, or for any precursor on a layer. The SiO₂ slab isn't in its lowest form. The values here count from the slab as it was prepared, unless they say otherwise.", "definitions": "Energies are electronic ones, in eV, with no zero-point term. A binding energy, a top and a reaction energy count from the surface and the molecule apart, and are negative where they lie lower. A reaction's top is its highest saddle, or what stands in for one, and its products may lie higher still. Its barrier is that top above the whole molecule's bound state, as it's given. No barrier was searched between that state and the gas or a path's start, so the desorption barrier is taken as the binding's size. A reaction's values are those of the site where its path was followed, and its product may lie lower at another. A table of the fastest reaction's rates takes each method's own fastest at each temperature. A star marks what is bound to the surface, and ·H a molecule or ligand that has taken up a hydrogen.", "rates": {"about": "Rates are by transition-state theory, from each named method's energies on r²SCAN+rVV10's structures, with a value for each temperature. The spread is the range of the methods' logarithms. rev-vdW-DF2 and optB88-vdW are close kin, so their agreement shows little. Gases are ideal, with their translation, rigid rotation, symmetry number and spin. Calculated vibrations are r²SCAN+rVV10's harmonic ones, of the whole molecule and of the surface's light atoms that it engages. A small imaginary one counts as real, and any under 50 cm⁻¹ is raised to that. Estimated vibrations come from a rule of ours, which turns a gas's rigid motions into soft vibrations and is fitted to calculated ones, so their prefactors are only typical ones. On 919 calculated states, most of them outside that fit, it misses the free energy's thermal part by 12% on average (about 13-fold in a rate at 280 °C), and by far more with bulky ligands, so it's shifted to match a like calculated state where there is one. Where H₂ meets a precursor's fragment, the estimate for a top or an added product is instead the median of the like calculated ones, which misses those by 7% on average. Every site is taken to cover 0.2 nm², to match the calculated one, to ignore its neighbours and to trap each molecule that strikes it while it's empty. Desorption follows from that by detailed balance. “At once” marks a constant over kT/h, about 10¹³ s⁻¹, where this theory fails and no spread is given. A reaction's rate is how fast an unreacted site is converted for good, if that were its only reaction. A product can fall back until its by-product leaves, or until a further step uses it up, which is assumed to take a second. Only the time that a site spends unreacted is counted, so a rate can exceed that step's. An H atom that splits off an arriving molecule on a metal is assumed not to return. The rate includes the wait for a molecule, so it can't exceed the collisions, and methods that all reach that limit may still differ on the barrier. Tunnelling, other conformers and a weakly bound molecule's free gliding are left out, so the spread isn't the whole error. These are single steps on an ideal face, and not rates of growth.", "celsius": [150, 250, 350], "pressures_Pa": {"precursor": 10, "co-reactant": 100}}, "surfaces": {"TiN(100)": {"is": "bare TiN(100)", "work_function_eV": {"r²SCAN+rVV10": 2.79}}, "SiO₂": {"is": "amorphous SiO₂ with 4.1 OH per nm²", "note": "This is one patch of 1.5 nm² of one glass, whose sites differ from each other and from other patches'. It has strained small rings, and hollows about 5 Å deep.", "slab's_band_edges_from_the_vacuum_eV": {"r²SCAN+rVV10": {"highest_filled": -8.15, "lowest_empty": -1.93}, "HSE06-D3(BJ)": {"highest_filled": -9.09, "lowest_empty": -1.75}}}}, "precursor_on_the_clean_surfaces": {"SiO₂": {"cell": "1.45 nm², 101 atoms before the gas, 1×1 k-points and 540 eV", "whole_molecule": {"held_by": "2 hydrogen bonds between its O and the face's H", "shortest_distances_Å": {"its O to the face's H": 1.79}, "bader_charge_of_the_bound_molecule_e": 0.03, "binding_energy_eV": {"r²SCAN+rVV10": -0.96, "rev-vdW-DF2": -0.81, "optB88-vdW": -1.17, "HSE06-D3(BJ)": -1.04, "ωB97M-V": -0.96, "spread": "0.36 eV (37%)"}, "vibrations": "calculated", "desorption": {"log10_prefactor_per_second_at_250_C": 19.0, "log10_rate_constant_per_second": {"r²SCAN+rVV10": [8.9, 10.8, 12.1], "rev-vdW-DF2": [10.7, 12.3, "at once"], "optB88-vdW": [6.4, 8.8, 10.4], "HSE06-D3(BJ)": [7.9, 10.1, 11.5], "ωB97M-V": [8.9, 10.8, 12.1], "spread": [4.3, 3.5, null]}}}, "fastest_reaction_by_r²SCAN+rVV10_at_250_C": {"equation": "Ru(chd)(CO)₃ → Ru(chd)(CO)₂* + CO", "doubts": ["Some of these results are doubtful; see the notes after them."], "sort": "loss of its CO to the gas", "lengths_at_its_top_Å": {"Ru–C, parting": 3.04, "Ru–O, forming": 2.7}, "barrier_eV": {"r²SCAN+rVV10": 1.84, "rev-vdW-DF2": 1.8, "optB88-vdW": 1.75, "HSE06-D3(BJ)": 1.83, "ωB97M-V": 1.55, "spread": "0.29 eV (16%)"}, "top_eV": {"r²SCAN+rVV10": 0.87, "rev-vdW-DF2": 0.99, "optB88-vdW": 0.58, "HSE06-D3(BJ)": 0.79, "ωB97M-V": 0.59, "spread": "0.41 eV (47%)"}, "reaction_energy_with_the_by_product_in_the_gas_eV": {"r²SCAN+rVV10": 0.91, "rev-vdW-DF2": 0.96, "optB88-vdW": 0.65, "HSE06-D3(BJ)": 0.76, "ωB97M-V": 0.55, "spread": "0.41 eV (45%)"}, "the_same_with_the_product_settled_to_a_lower_form_which_the_rates_do_not_use_eV": {"r²SCAN+rVV10": 0.72, "rev-vdW-DF2": 0.78, "optB88-vdW": 0.41, "HSE06-D3(BJ)": 0.58, "ωB97M-V": 0.39, "spread": "0.39 eV (54%)"}, "desorption_barrier_of_the_by_product_eV": {"r²SCAN+rVV10": 0.13, "rev-vdW-DF2": 0.11, "optB88-vdW": 0.16, "HSE06-D3(BJ)": 0.14, "ωB97M-V": 0.12, "spread": "0.05 eV (38%)"}, "vibrations": "calculated and estimated", "log10_prefactor_per_second_at_250_C": 14.9, "notes_on_the_results": {"doubts": ["Another proposed path, which might be lower, came to nothing in DFT."]}}, "other_reactions": [{"equation": "O–H* + Ru(chd)(CO)₃ → O–Ru(CO)₃(chd·H)*", "doubts": ["Its top is the highest structure on the lowest way through all that DFT's search calculated, and may be no true saddle."], "r²SCAN+rVV10": {"top_eV": -0.08, "reaction_energy_eV": -0.69}, "notes_on_the_results": {"doubts": ["At 250 °C its product mostly falls back."]}}]}}, "co_reactant_on_the_clean_surface": {"TiN(100)": {"cell": "1.16 nm², 104 atoms before the gas, 3×3 k-points and 510 eV", "whole_molecule": {"held_by": "no bond or hydrogen bond, going by distances", "shortest_distances_Å": {"its H to the face's Ti": 2.24}, "bader_charge_of_the_bound_molecule_e": -0.02, "binding_energy_eV": {"r²SCAN+rVV10": -0.18, "rev-vdW-DF2": -0.12, "optB88-vdW": -0.13, "spread": "0.06 eV (33%)"}, "vibrations": "calculated", "desorption": {"log10_rate_constant_per_second": {"r²SCAN+rVV10": ["at once", "at once", "at once"], "rev-vdW-DF2": ["at once", "at once", "at once"], "optB88-vdW": ["at once", "at once", "at once"]}}}, "fastest_reaction_by_r²SCAN+rVV10_at_250_C": {"equation": "H₂ → H* + H*, on the face's metal atoms", "doubts": ["Some of these results are doubtful; see the notes after them."], "sort": "scission of its H–H bond on the face's metal atoms", "lengths_at_its_top_Å": {"H–H, parting": 1.4}, "bader_charge_of_the_gas's_atoms_at_its_end_e": -1.01, "barrier_eV": {"r²SCAN+rVV10": 1.18, "rev-vdW-DF2": 1.27, "optB88-vdW": 1.26, "spread": "0.09 eV (8%)"}, "top_eV": {"r²SCAN+rVV10": 1.01, "rev-vdW-DF2": 1.16, "optB88-vdW": 1.13, "spread": "0.15 eV (15%)"}, "reaction_energy_eV": {"r²SCAN+rVV10": 0.34, "rev-vdW-DF2": 0.64, "optB88-vdW": 0.52, "spread": "0.30 eV (88%)"}, "vibrations": "calculated", "log10_prefactor_per_second_at_250_C": 12.2, "notes_on_the_results": {"doubts": ["By r²SCAN+rVV10 at 250 °C its H could return within a second, so its rate holds only if that H is carried off."]}}, "log10_rate_of_the_fastest_reaction_per_site_per_second": {"r²SCAN+rVV10": [-7.3, -5.1, -3.6], "rev-vdW-DF2": [-9.1, -6.6, -4.8], "optB88-vdW": [-8.8, -6.3, -4.6], "spread": [1.8, 1.5, 1.2]}, "other_reactions": [{"equation": "H₂ → H* + H*, with one H going to the face's N", "r²SCAN+rVV10": {"top_eV": 0.68, "reaction_energy_eV": 0.59}, "notes_on_the_results": {"doubts": ["At 250 °C its product mostly falls back."]}}]}}, "co_reactant_on_what_the_precursor_leaves_at_250_C": {"SiO₂": {"the_fragment": "It's the product of Ru(chd)(CO)₃ → Ru(chd)(CO)₂* + CO. The fragment is taken as given. By r²SCAN+rVV10 at 250 °C and 10 Pa it forms at 10^-9.3 s⁻¹ for each site. That first reaction has doubts of its own. An atom that is called the face's may be the fragment's.", "cell": "1.45 nm², 120 atoms before the gas, 1×1 k-points and 540 eV", "whole_molecule": {"held_by": "no bond or hydrogen bond, going by distances", "shortest_distances_Å": {"its H to the face's H": 2.26}, "bader_charge_of_the_bound_molecule_e": 0.0, "binding_energy_eV": {"r²SCAN+rVV10": -0.07, "rev-vdW-DF2": -0.02, "optB88-vdW": -0.06, "HSE06-D3(BJ)": -0.05, "spread": "0.05 eV"}, "vibrations": "calculated", "desorption": {"log10_rate_constant_per_second": {"r²SCAN+rVV10": ["at once", "at once", "at once"], "rev-vdW-DF2": ["at once", "at once", "at once"], "optB88-vdW": ["at once", "at once", "at once"], "HSE06-D3(BJ)": ["at once", "at once", "at once"]}}}, "fastest_reaction_by_r²SCAN+rVV10_at_250_C": {"equation": "Ru(chd)(CO)₂* + H₂ → Ru(chd)(CO)₂(H₂), which leaves the face", "doubts": ["Its top is the highest structure on the lowest way through all that DFT's search calculated, and may be no true saddle.", "Some of these results are doubtful; see the notes after them."], "sort": "displacement of the whole fragment from the face", "lengths_at_its_top_Å": {"Ru–O, parting": 2.81, "Ru–H, forming": 4.27}, "barrier_eV": {"r²SCAN+rVV10": 0.12, "rev-vdW-DF2": 0.05, "optB88-vdW": 0.05, "HSE06-D3(BJ)": 0.09, "spread": "0.07 eV (58%)"}, "top_eV": {"r²SCAN+rVV10": 0.05, "rev-vdW-DF2": 0.02, "optB88-vdW": -0.01, "HSE06-D3(BJ)": 0.04, "ωB97M-V": 0.11, "spread": "0.12 eV"}, "reaction_energy_with_the_by_product_in_the_gas_eV": {"r²SCAN+rVV10": 0.48, "rev-vdW-DF2": 0.43, "optB88-vdW": 0.81, "HSE06-D3(BJ)": 0.48, "ωB97M-V": 0.46, "spread": "0.38 eV (79%)"}, "desorption_barrier_of_the_by_product_eV": {"r²SCAN+rVV10": 1.04, "rev-vdW-DF2": 0.93, "optB88-vdW": 1.27, "HSE06-D3(BJ)": 1.14, "ωB97M-V": 1.02, "spread": "0.34 eV (33%)"}, "vibrations": "calculated and estimated", "log10_prefactor_per_second_at_250_C": 13.3, "notes_on_the_results": {"doubts": ["An approximate top stands in for its transition state, so its rate is rough.", "Its top has no imaginary vibration among the atoms that were moved, so it's very flat, or needs more of the face to move."]}}, "log10_rate_of_the_fastest_reaction_per_site_per_second": {"r²SCAN+rVV10": [3.3, 3.9, 4.2], "rev-vdW-DF2": [3.7, 4.2, 4.5], "optB88-vdW": [-0.7, 1.1, 2.3], "HSE06-D3(BJ)": [3.4, 3.9, 4.3], "spread": [4.4, 3.1, 2.2]}, "other_reactions": [{"equation": "Ru(chd)(CO)₂* + H₂ → RuH(CO)₂(chd·H)*, and then RuC₈H₁₀O₂ leaves to the gas", "doubts": ["Its top is the highest structure on the lowest way through all that DFT's search calculated, and may be no true saddle.", "Some of these results are doubtful; see the notes after them."], "r²SCAN+rVV10": {"top_eV": 0.05, "reaction_energy_with_the_by_product_in_the_gas_eV": 0.32}, "notes_on_the_results": {"doubts": ["A stretch of that way, between two like minima, has no located saddle, and a higher one may lie there.", "Its top has no imaginary vibration among the atoms that were moved, so it's very flat, or needs more of the face to move.", "Its by-product was taken away and the rest relaxed. A short scan of any bond that held it met nothing harder than the reaction itself, but no saddle was searched for, so the rate is an upper limit."]}}, {"equation": "Ru(chd)(CO)₂* + H₂ → Ru(chd)(CO)(H₂)* + CO", "doubts": ["Its top is the highest structure on the lowest way through all that DFT's search calculated, and may be no true saddle."], "r²SCAN+rVV10": {"top_eV": 1.33, "reaction_energy_with_the_by_product_in_the_gas_eV": 1.51}, "notes_on_the_results": {"doubts": ["At its path's end the fragment's metal has lost its last bond to the face, which the equation doesn't show."]}}]}}, "comparison": {"about": "These are calculated steps on ideal slabs, and no forecast of whether or where a film grows, even where the methods agree. A rule that we built on such steps called 22 of 50 published cases of selective deposition rightly (44%), where always saying “no selectivity” gets 25. What follows comes from the same states as the rates above. The precursor's uptake is how often an empty site gains it for at least a second. Where the bound molecule stays that long, every collision is assumed to count, less any that a calculated saddle before that state turns back. Otherwise it's the collisions times the chance of its likeliest reaction that leaves its central atom there. It has a range where a product can fall back or carry that atom off, or where the whole molecule, if it ignored its neighbours, would fill most sites but leaves within a second, as the further step that uses that state up takes a second or no time. Where r²SCAN+rVV10 has a by-product leave within that second, its calculated exit is the further step, and gives no range.", "log10_of_the_precursor's_uptake_on_TiN(100)_over_that_on_SiO₂": {"r²SCAN+rVV10": ["3.9 to 11.7", "3.2 to 13.5", "2.7 to 11.9"], "rev-vdW-DF2": ["-1.4 to 12.9", "-1.1 to 12.1", "-1.0 to 9.7"], "optB88-vdW": ["-1.4 to 10.0", "-1.1 to 10.5", "-1.0 to 8.7"], "spread": [5.3, 4.3, 3.7]}, "at_250_C": "By r²SCAN+rVV10, on TiN(100) the precursor is taken up by reacting (Ru(chd)(CO)₃ → C₉H₇O₃Ru* + H*, by C–H scission, on the face's metal atoms), at about 10^2 s⁻¹, or at about 10^4 s⁻¹ if the product of another path (Ru(chd)(CO)₃ → Ru(chd)(CO)₂* + CO*), which can fall back, is used up at once. On TiN(100) part of that reaction's way has no calculated top, so the rate may be too high. On TiN(100) that holds only if the H that it loses doesn't return. On SiO₂ the precursor is taken up by reacting (Ru(chd)(CO)₃ → Ru(chd)(CO)₂* + CO), at about 10^-9 s⁻¹, or at very roughly 10^-1 s⁻¹ if the product of another path (O–H* + Ru(chd)(CO)₃ → O–Ru(CO)₃(chd·H)*), which can fall back, is used up at once. On SiO₂ that reaction may have an easier way than the one that is given, so the rate may be too low. Its calculated uptake is at least tenfold faster on TiN(100) by r²SCAN+rVV10, but left undecided between the two by rev-vdW-DF2 and optB88-vdW."}, "run_times": {"about": "Measured hours of all the calculations that this pair draws on, most of which other records share. A card is a GPU.", "programs": ["dft", "dft", "PET-MAD-S 1.6.0", "dft-python", "simple-dftd3 1.7"], "r²SCAN+rVV10": {"core_hours": 1370.6, "card_hours": 0.89}, "rev-vdW-DF2": {"core_hours": 81.45}, "optB88-vdW": {"core_hours": 120.56}, "HSE06-D3(BJ)": {"core_hours": 37.26, "card_hours": 0.05}, "ωB97M-V": {"core_hours": 113.92, "card_hours": 0.11}, "searches, and other runs": {"core_hours": 365.29, "card_hours": 0.19}}}